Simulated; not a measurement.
{"formula": "Dy2Si2O7", "space_group": "P-1", "property": "band gap", "method": {"name": "HSE06, without phonons or spin–orbit coupling", "program": "our DFT code", "known_error": "In our tests on 19 crystals other than halides to which it gave over 6 eV, HSE06 missed the measured gap, mostly an edge of absorption, by 0.65 eV on average, and was usually too narrow."}, "notes": ["Real 4f levels can lie within the gap, and absorb light below it.", "Coordinates of k are in the reciprocal axes of the conventional cell.", "The remaining notes are on the crystal's structure and ground state.", "Dy is calculated as trivalent, with its 4f electrons held in the core, so their moment and levels are left out. Its PAW file is pslibrary's, regenerated with an added f projector that was set by agreement with VASP."], "structure": {"cell": {"a": 6.6, "b": 6.626, "c": 12.009, "alpha": 94.34, "beta": 89.02, "gamma": 88.16}, "sites": [["Dy", "2i", 0.0503, 0.1735, 0.3846], ["Dy", "2i", 0.1167, 0.4097, 0.1415], ["Dy", "2i", 0.325, 0.6731, 0.3908], ["Dy", "2i", 0.3706, 0.2808, 0.8672], ["Si", "2i", 0.1434, 0.8742, 0.1191], ["Si", "2i", 0.1557, 0.3505, 0.6157], ["Si", "2i", 0.3773, 0.7746, 0.9048], ["Si", "2i", 0.4886, 0.8341, 0.6747], ["O", "2i", -0.0012, 0.8347, 0.4181], ["O", "2i", 0.0018, 0.5123, 0.6856], ["O", "2i", 0.0379, 0.2715, 0.9254], ["O", "2i", 0.0731, 0.0831, 0.1878], ["O", "2i", 0.2271, 0.5952, 0.8762], ["O", "2i", 0.2303, 0.4153, 0.4954], ["O", "2i", 0.2868, 0.7188, 0.1869], ["O", "2i", 0.2872, 0.9259, 0.0105], ["O", "2i", 0.3007, 0.7922, 0.5937], ["O", "2i", 0.3501, 0.2896, 0.6857], ["O", "2i", 0.3548, 0.0115, 0.3744], ["O", "2i", 0.3798, 0.3614, 0.2883], ["O", "2i", 0.4012, 0.9314, 0.8049], ["O", "2i", 0.4148, 0.3284, 0.0536]], "relaxed_in": "r²SCAN", "starting_structure": "a measured one from the Crystallography Open Database"}, "values": {"band_gap_eV": 6.47, "gap_type": "indirect", "valence_top_at": "zone-boundary point k = (0, 0.5, −0.5)", "conduction_bottom_at": "Γ", "least_direct_gap_eV": 6.61, "least_direct_gap_at": "Γ"}, "ground_state": {"method": "r²SCAN", "program": "our DFT code", "energy_above_hull_meV_per_atom": 0, "band_gap_eV": 5.4, "magnetic_order_without_4f_moments": "none"}, "run_times": {"this_property": ["Our DFT code, HSE06 single point with band energies (44 atoms, 12 k-points, bands at 6 k-points): 5.0 min on 16 vCPUs (AMD EPYC)."]}}